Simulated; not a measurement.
{"formula": "BaYCoMnO5", "space_group": "Cm", "property": "a calculation that gave no result", "of": {"calculation": "magnetocrystalline anisotropy", "settings": {"functional": "r2SCAN", "self-consistent": false}}, "method": {"name": "magnetocrystalline anisotropy, for the crystal as relaxed in r²SCAN+U (U = 2.3 eV on Co and 1.7 eV on Mn)", "program": "dft"}, "notes": ["The remaining notes are on the crystal's structure and ground state.", "r²SCAN+U can choose the wrong magnetic order, or give one to a crystal that really has none.", "With a U, an order of the d orbitals can distort a crystal far more than it really does."], "caution": "The crystal's structure or ground state is in some doubt; see the notes after the results.", "structure": {"cell": {"a": 7.813, "b": 7.776, "c": 8.54, "beta": 117.19}, "sites": [["Ba", "2a", 0, 0, 0], ["Ba", "2a", 0.4988, 0, 0.0013], ["Y", "2a", 0.2388, 0, 0.4839], ["Y", "2a", 0.7374, 0, 0.4829], ["Co", "4b", 0.3759, 0.2511, 0.2551], ["Mn", "4b", 0.109, 0.25, 0.7244], ["O", "2a", 0.0855, 0, 0.6777], ["O", "2a", 0.3999, 0, 0.3078], ["O", "2a", 0.5855, 0, 0.6773], ["O", "2a", 0.9006, 0, 0.3085], ["O", "4b", 0.1467, 0.2501, 0.303], ["O", "4b", 0.2387, 0.2501, 0.988], ["O", "4b", 0.3341, 0.25, 0.6748]], "relaxed_in": "r²SCAN+U (U = 2.3 eV on Co and 1.7 eV on Mn)", "starting_structure": "a calculated one from the Materials Project"}, "ground_state": {"method": "r²SCAN+U", "program": "dft", "energy_above_hull_meV_per_atom": 40, "magnetic_order": "ferrimagnetic", "kind_of_order_is_decided_in_this_method": false}, "notes_on_the_results": {"notes": ["The anisotropy is not settled, since the spins' response to spin–orbit coupling comes out unstable. An unstable response may be the method's fault, or the calculated collinear order may be no minimum.", "The remaining notes are on the crystal's structure and ground state.", "The crystal's structure is within 0.1 Å of space group P4mm.", "The crystal's relaxation began in space group Fmm2 with 18 atoms in the primitive cell, and didn't keep that symmetry.", "Another structure of this formula, one from the Materials Project in space group P4/nmm, lies 31 meV per atom below the crystal.", "The crystal comes out as a metal with its U, which suits insulators: a U favours moments, and an order of charges or orbitals that would open a gap can be missed."]}, "run_times": {"this_calculation": ["r²SCAN single point with force-theorem magnetic anisotropy, stopped by an error, 2 runs (18 atoms, 245 k-points, spin-polarised): 41 to 46 min each on 16 vCPUs (AMD EPYC).", "r²SCAN single point with force-theorem magnetic anisotropy, stopped by an error (18 atoms, 245 k-points, spin-polarised): 11 min on 32 vCPUs (AMD EPYC).", "Together these used 29 vCPU-hours."]}}